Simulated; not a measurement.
{"formula": "FePaAsO5", "space_group": "C2/c", "property": "electric field gradients and quadrupole couplings", "method": {"name": "r²SCAN+U (U = 2.5 eV on Fe)", "program": "dft", "known_error": "In our tests on 74 crystals, none a known magnet or with a U, 83 quadrupole couplings lay typically 10% from the measured ones, but small ones can be far off, and in four salts with nearly degenerate d orbitals Fe's Mössbauer splittings were mostly 1.6 to 3 times too large."}, "notes": ["The gradients are for atoms at rest. Vzz is the tensor's principal value of largest size. A coupling is the size of eQVzz/h, for the isotope's tabulated quadrupole moment Q (Stone, IAEA, INDC(NDS)-0833, 2021). A site's number counts its element's sites in the structure's order.", "Spin–orbit coupling is left out, which can move the gradients at and beside Pa. In our tests it moved some heavy elements' by next to nothing, and Bi's in Bi₂Se₃ by over half.", "The gradients are those of the magnetic state, whose order, uneven filling of the orbitals or slight distortion can give a site a gradient or an asymmetry that the structure's symmetry forbids. Where it makes a site's atoms differ, the largest is given. An NQR line leaves out the hyperfine field of that order, which would split it.", "The remaining notes are on the crystal's structure and ground state.", "Few compounds of Pa have been made, so a missing competing phase is likelier than usual.", "In our tests on oxides, the gap in r²SCAN with a U missed measured ones by 0.5 eV on average, and was about as often too wide as too narrow.", "r²SCAN+U can choose the wrong magnetic order, or give one to a crystal that really has none."], "caution": "Some of these results are doubtful; see the notes after them.", "values": {"sites": {"Fe": {"Vzz_1e21_V_per_m2": -10.5, "asymmetry": 0.46}, "Pa": {"Vzz_1e21_V_per_m2": null}, "As": {"Vzz_1e21_V_per_m2": -29.1, "asymmetry": 0.87, "Vzz_axis": "along b", "isotope": "75As", "quadrupole_coupling_size_MHz": 219, "highest_NQR_line_MHz": 123}, "O1": {"Vzz_1e21_V_per_m2": 1.86, "asymmetry": 0.9, "isotope": "17O", "quadrupole_coupling_size_MHz": 1.15, "highest_NQR_line_MHz": 0.31}, "O2": {"Vzz_1e21_V_per_m2": 8.28, "asymmetry": 0.54, "isotope": "17O", "quadrupole_coupling_size_MHz": 5.12, "highest_NQR_line_MHz": 1.46}, "O3": {"Vzz_1e21_V_per_m2": -2.31, "asymmetry": 0.96, "isotope": "17O", "quadrupole_coupling_size_MHz": 1.43, "highest_NQR_line_MHz": 0.38}}}, "structure": {"cell": {"a": 7.216, "b": 10.117, "c": 7.391, "beta": 108.13}, "sites": [["Fe", "4e", 0, 0.01, 0.25], ["Pa", "4c", 0.25, 0.25, 0], ["As", "4e", 0, 0.4839, 0.25], ["O", "4e", 0, 0.8053, 0.25], ["O", "8f", 0.0455, 0.3685, 0.096], ["O", "8f", 0.1768, 0.0684, 0.1166]], "relaxed_in": "r²SCAN+U (U = 2.5 eV on Fe)", "starting_structure": "a calculated one from the Alexandria database"}, "ground_state": {"method": "r²SCAN+U", "program": "dft", "energy_above_hull_meV_per_atom": 231, "magnetic_order": "antiferromagnetic"}, "notes_on_the_results": {"notes": ["In 10²¹ V/m², Vzz comes out as +30.8 (asymmetry 0.90) at Pa. That isn't given as a value, since the f shell may be partly filled, and this calculation can't be relied on for which of its orbitals are filled.", "By Löwdin's projections, As's p orbital along the axis of Vzz holds 0.83 electrons, and the two across it 0.60 each on average. These counts move charge from anions to cations, so they compare only between sites with like neighbours, and to about 0.03 electron. In our tests such counts followed large changes of a gradient, but not always those of about 10%.", "Where the asymmetry is near 1, Vzz's sign and axis say little.", "The remaining notes are on the crystal's structure and ground state.", "The electrons with a U may settle in several states, and this is the lowest that a search found in this cell."]}, "run_times": {"this_property": ["r²SCAN+U single point with electric field gradients (32 atoms, 90 k-points, spin-polarised): 86 s on 16 vCPUs (AMD EPYC).", "r²SCAN+U single point (32 atoms, 90 k-points, spin-polarised): 3.7 min on 16 vCPUs (Intel Xeon).", "Together these used 82 vCPU-minutes."]}}